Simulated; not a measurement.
{"series": "Ions by the loss of CO from In(CO)X3, in the gas", "what_changes": "the ligand X", "about": "These values are gathered from the members' own records, and the series may have further members that aren't given here. A pair of members is compared in the methods that have both. The methods disagree on it if two put it in opposite orders, each by more than any stated margin, and it's otherwise too close to tell if one is within that margin. Signs are counted likewise. A percentage is null where the mean size is within the margin. Agreement between methods doesn't show that they're right.", "quantities": [{"quantity": "the threshold at 0 K of dissociative ionisation, in eV", "methods_and_checks": ["A threshold is the least energy that an electron has to bring for the parts at rest, with no barrier or resonance calculated, and a negative one means that the step gives out energy. Single points in PySCF, in a triple-zeta basis with diffuse functions (quadruple zeta for CCSD(T)), on ωB97X-D3(BJ) structures, with a shared spin–orbit shift and, unless the value is vertical, zero-point energy. A member may never have been made. Each ion has the lowest form that any start reached. Other isomers weren't searched for, and may lie lower. The check that follows covers only the members that are marked as within it. On 16 measured thresholds of dissociative ionisation (of halomethanes, three hydrides and three carbonyls), ωB97M-V is off by a mean of 0.25 eV (2.1%), which passes the limit of 3% that was set beforehand, as do its trends."], "members": [{"member": "e⁻ + InH3(CO) → InH3⁺ (as loosely held pieces) + CO + 2 e⁻ (X = H)", "note": "InH3⁺ has 1 stretched or broken In–H bond (2.45 Å). Without the long bond, its pieces are InH2 (Hirshfeld charge +0.85) and H (Hirshfeld charge +0.15). So this value isn't comparable with an intact ion's.", "ωB97M-V": 9.87, "PBE0-D3(BJ)": 9.71, "r²SCAN-D4": 9.78, "B2GP-PLYP-D3(BJ)": 9.73, "CCSD(T)": 9.84}, {"member": "e⁻ + InMe3(CO) → InMe3⁺ + CO + 2 e⁻ (X = Me)", "ωB97M-V": 8.23, "PBE0-D3(BJ)": 8.08, "r²SCAN-D4": 7.97, "B2GP-PLYP-D3(BJ)": 8.15, "CCSD(T)": 8.27}, {"member": "e⁻ + InF3(CO) → InF3⁺ + CO + 2 e⁻ (X = F)", "ωB97M-V": 13.4, "PBE0-D3(BJ)": 13.25, "r²SCAN-D4": 13.08, "B2GP-PLYP-D3(BJ)": 13.67, "CCSD(T)": 13.73}, {"member": "e⁻ + InCl3(CO) → InCl3⁺ + CO + 2 e⁻ (X = Cl)", "ωB97M-V": 11.35, "PBE0-D3(BJ)": 11.18, "r²SCAN-D4": 11.15, "B2GP-PLYP-D3(BJ)": 11.37, "CCSD(T)": 11.45}, {"member": "e⁻ + InBr3(CO) → InBr3⁺ + CO + 2 e⁻ (X = Br)", "ωB97M-V": 10.47, "PBE0-D3(BJ)": 10.33, "r²SCAN-D4": 10.33, "B2GP-PLYP-D3(BJ)": 10.47, "CCSD(T)": 10.56}], "agreement": {"margin": 0.05, "all methods": {"on_each_member's_sign": {"agree": 5, "disagree": 0}, "on_each_pair's_order": {"agree": 10, "disagree": 0}}, "PBE0-D3(BJ) against ωB97M-V": {"on_each_member's_sign": {"agree": 5, "disagree": 0}, "on_each_pair's_order": {"agree": 10, "disagree": 0}, "mean_difference": -0.154, "mean_absolute_difference_as_percent_of_the_mean_size": 1.4, "mean_absolute_difference_in_changes_between_members_as_percent_of_their_mean_size": 0.6}, "r²SCAN-D4 against ωB97M-V": {"on_each_member's_sign": {"agree": 5, "disagree": 0}, "on_each_pair's_order": {"agree": 10, "disagree": 0}, "mean_difference": -0.202, "mean_absolute_difference_as_percent_of_the_mean_size": 1.9, "mean_absolute_difference_in_changes_between_members_as_percent_of_their_mean_size": 4.9}, "B2GP-PLYP-D3(BJ) against ωB97M-V": {"on_each_member's_sign": {"agree": 5, "disagree": 0}, "on_each_pair's_order": {"agree": 10, "disagree": 0}, "mean_difference": 0.014, "mean_absolute_difference_as_percent_of_the_mean_size": 1.0, "mean_absolute_difference_in_changes_between_members_as_percent_of_their_mean_size": 7.8}, "CCSD(T) against ωB97M-V": {"on_each_member's_sign": {"agree": 5, "disagree": 0}, "on_each_pair's_order": {"agree": 10, "disagree": 0}, "mean_difference": 0.106, "mean_absolute_difference_as_percent_of_the_mean_size": 1.1, "mean_absolute_difference_in_changes_between_members_as_percent_of_their_mean_size": 6.6}}}, {"quantity": "the threshold at 0 K of dissociative attachment, with the electron on what remains, in eV", "methods_and_checks": ["A threshold is the least energy that an electron has to bring for the parts at rest, with no barrier or resonance calculated, and a negative one means that the step gives out energy. Single points in PySCF, in a triple-zeta basis with diffuse functions (quadruple zeta for CCSD(T)), on ωB97X-D3(BJ) structures, with a shared spin–orbit shift and, unless the value is vertical, zero-point energy. A member may never have been made. Each ion has the lowest form that any start reached. Other isomers weren't searched for, and may lie lower. Thresholds of attachment aren't checked against measurements."], "members": [{"member": "e⁻ + InH3(CO) → InH3⁻ + CO (X = H)", "ωB97M-V": -0.29, "PBE0-D3(BJ)": -0.33, "r²SCAN-D4": -0.39, "B2GP-PLYP-D3(BJ)": -0.22, "CCSD(T)": -0.33}, {"member": "e⁻ + InMe3(CO) → InMe3⁻ + CO (X = Me)", "ωB97M-V": -0.04, "PBE0-D3(BJ)": -0.06, "r²SCAN-D4": -0.15, "B2GP-PLYP-D3(BJ)": -0.01, "CCSD(T)": -0.1}, {"member": "e⁻ + InF3(CO) → InF3⁻ + CO (X = F)", "ωB97M-V": -2.01, "PBE0-D3(BJ)": -2.01, "r²SCAN-D4": -2.05, "B2GP-PLYP-D3(BJ)": -1.98, "CCSD(T)": -1.96}, {"member": "e⁻ + InCl3(CO) → InCl3⁻ + CO (X = Cl)", "ωB97M-V": -2.09, "PBE0-D3(BJ)": -2.09, "r²SCAN-D4": -2.16, "B2GP-PLYP-D3(BJ)": -2.05, "CCSD(T)": -2.06}, {"member": "e⁻ + InBr3(CO) → InBr3⁻ + CO (X = Br)", "ωB97M-V": -2.14, "PBE0-D3(BJ)": -2.14, "r²SCAN-D4": -2.21, "B2GP-PLYP-D3(BJ)": -2.09, "CCSD(T)": -2.13}], "agreement": {"margin": 0.05, "all methods": {"on_each_member's_sign": {"agree": 4, "disagree": 0, "too_close_to_tell": 1}, "on_each_pair's_order": {"agree": 9, "disagree": 0, "too_close_to_tell": 1}}, "PBE0-D3(BJ) against ωB97M-V": {"on_each_member's_sign": {"agree": 4, "disagree": 0, "too_close_to_tell": 1}, "on_each_pair's_order": {"agree": 9, "disagree": 0, "too_close_to_tell": 1}, "mean_difference": -0.012, "mean_absolute_difference_as_percent_of_the_mean_size": 0.9, "mean_absolute_difference_in_changes_between_members_as_percent_of_their_mean_size": 1.7}, "r²SCAN-D4 against ωB97M-V": {"on_each_member's_sign": {"agree": 4, "disagree": 0, "too_close_to_tell": 1}, "on_each_pair's_order": {"agree": 9, "disagree": 0, "too_close_to_tell": 1}, "mean_difference": -0.078, "mean_absolute_difference_as_percent_of_the_mean_size": 5.9, "mean_absolute_difference_in_changes_between_members_as_percent_of_their_mean_size": 2.8}, "B2GP-PLYP-D3(BJ) against ωB97M-V": {"on_each_member's_sign": {"agree": 4, "disagree": 0, "too_close_to_tell": 1}, "on_each_pair's_order": {"agree": 9, "disagree": 0, "too_close_to_tell": 1}, "mean_difference": 0.044, "mean_absolute_difference_as_percent_of_the_mean_size": 3.3, "mean_absolute_difference_in_changes_between_members_as_percent_of_their_mean_size": 1.7}, "CCSD(T) against ωB97M-V": {"on_each_member's_sign": {"agree": 4, "disagree": 0, "too_close_to_tell": 1}, "on_each_pair's_order": {"agree": 9, "disagree": 0, "too_close_to_tell": 1}, "mean_difference": -0.002, "mean_absolute_difference_as_percent_of_the_mean_size": 2.9, "mean_absolute_difference_in_changes_between_members_as_percent_of_their_mean_size": 4.8}}}]}